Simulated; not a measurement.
{"formula": "K3UBr6", "space_group": "P2_1/c", "property": "Bader charges", "method": {"name": "r²SCAN+U (U = 1 eV on uranium), with Bader's analysis of the density", "program": "our DFT code", "known_error": "In our tests on over 100 crystals, our DFT code's and VASP's mean charges of an element differed by 0.01 e in the median, and by about 0.3 e at most, in perchlorates, where our DFT code's match a calculation with all the electrons."}, "notes": ["A Bader charge is not an oxidation state: in a salt it's usually smaller, and in an alloy it also counts how the atoms share the space.", "Our own script averages the atoms' charges, and gives any maximum of the density on a bond between two like atoms of a non-metal or metalloid to those atoms.", "The values leave out spin–orbit coupling.", "The remaining notes are on the crystal's structure and ground state.", "The ground state's moments on uranium are the spins alone, without the orbital moments that spin–orbit coupling brings. The real moments on uranium, and their order, may be quite different, or they may vanish.", "In our tests on UO₂, CeO₂ and CeF₃, the gap in r²SCAN+U was about 1 to 3 eV too narrow (against the measured gaps in Chen and Kaltsoyannis, J. Phys. Chem. C 126, 11426, 2022; Lukens et al., Chemical Science, 2023; and Itoh et al., Journal of Luminescence, 2009).", "With spin–orbit coupling a gap in r²SCAN+U is usually too narrow, so it needn't be nearer the real one than the gap without.", "r²SCAN+U can choose the wrong magnetic order, or give one to a crystal that really has none."], "caution": "The crystal's structure or ground state is in some doubt; see the notes after the results.", "structure": {"cell": {"a": 7.808, "b": 8.488, "c": 13.52, "beta": 122.99}, "sites": [["K", "2a", 0, 0, 0], ["K", "4e", 0.2063, 0.0858, 0.7409], ["U", "2d", 0.5, 0, 0.5], ["Br", "4e", 0.1356, 0.1772, 0.44], ["Br", "4e", 0.2538, 0.7109, 0.4198], ["Br", "4e", 0.4053, 0.062, 0.2623]], "relaxed_in": "r²SCAN+U (U = 1 eV on uranium)", "starting_structure": "a calculated one from the Alexandria database"}, "values": {"mean_charges_e": {"K": 0.86, "U": 2.03, "Br": -0.77}, "mean_basin_volumes_Å3": {"K": 23.0, "U": 22.8, "Br": 46.3}}, "ground_state": {"method": "r²SCAN+U", "program": "our DFT code", "energy_above_hull_meV_per_atom": 21, "magnetic_order": "ferromagnetic", "kind_of_order_is_decided_in_this_method": false}, "notes_on_the_results": {"notes": ["The remaining notes are on the crystal's structure and ground state.", "The magnetic order is undecided, since the lowest states are too close to rank with confidence. The spins lie 7.8 Å or more apart and hardly couple, so they would be paramagnetic at all but the lowest temperatures."]}, "run_times": {"this_property": ["Our DFT code, r²SCAN+U single point with Bader charges (20 atoms, 72 k-points, spin-polarised): 34 s on 16 vCPUs (AMD EPYC)."]}}